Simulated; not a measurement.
{"formula": "KAuCl4", "space_group": "P2_1/c", "property": "orbital make-up of the electronic states", "method": {"name": "r²SCAN+rVV10, with Löwdin's projections of the states", "program": "our DFT code", "known_error": "In our tests on 61 crystals, our DFT code and VASP agreed within 0.05 eV on a centre and 1 point on a share nine times in ten, but another choice of orbitals often changes a share by 10 to 60% of itself, and typically moves a centre by 0.1 eV, or by 0.3 for an early metal's d and 0.7 for a metal's p."}, "notes": ["Our DFT code projects the states on free atoms' orbitals, made orthogonal by Löwdin's method, and our own script averages over energy, so counts and shares are approximate.", "A shell's centre is the mean energy of the middle 80% of its filled states, over all its element's atoms, and its marks are the means around their 10% and 90% points. Its count includes its share of the bonds, so a formally empty shell has one too.", "Energies are from the valence-band top, and states are counted down to −12 eV, or −17 for K 3p and Cl 3p. A shell may have gaps between its marks, so its centre is a mean and needn't be a level. Weight in a distant band can pull a mark far out, and the centre too.", "The shares of the highest filled and the lowest empty state are means over any states that are degenerate with them. Those within 0.3 eV can differ, since a flatter band nearby can outweigh that state.", "The rest of the states lies in shells that aren't named, such as most elements' outer s, or in no orbital, as between the atoms. Most metals' empty p shells aren't projected on, so their neighbours' counts and shares take in part of that weight.", "These states are calculated without spin–orbit coupling, which would split Au 5d.", "The remaining notes are on the crystal's structure and ground state.", "In our tests on compounds of Rh, Ir, Pd, Pt or Au with oxygen or a halogen, the gap in r²SCAN+rVV10 was typically 30 to 50% narrower than HSE06's, which may itself be too wide."], "values": {"filled_shells": {"K 3p": {"electrons_per_atom": 6.0, "centre_eV": -11.46, "lower_mark_eV": -11.5, "upper_mark_eV": -11.4}, "Au 5d": {"electrons_per_atom": 9.0, "centre_eV": -3.67, "lower_mark_eV": -5.4, "upper_mark_eV": -0.9}, "Cl 3p": {"electrons_per_atom": 5.4, "centre_eV": -1.73, "lower_mark_eV": -4.5, "upper_mark_eV": -0.4}}, "shares_within_0.3_eV_of_the_valence_band_top_percent": {"Cl 3p": 84, "Au 5d": 15, "the rest": 1}, "shares_within_0.3_eV_of_the_conduction_band_bottom_percent": {"Cl 3p": 62, "Au 5d": 33, "the rest": 5}, "shares_of_the_highest_filled_state_percent": {"Cl 3p": 88, "Au 5d": 12}, "shares_of_the_lowest_empty_state_percent": {"Cl 3p": 60, "Au 5d": 34, "the rest": 6}}, "structure": {"cell": {"a": 8.537, "b": 6.308, "c": 12.076, "beta": 96.08}, "sites": [["K", "4e", 0.2085, 0.0504, 0.6816], ["Au", "2a", 0, 0, 0], ["Au", "2b", 0.5, 0, 0], ["Cl", "4e", 0.0995, 0.5494, 0.6831], ["Cl", "4e", 0.1334, 0.7035, 0.9512], ["Cl", "4e", 0.3275, 0.2415, 0.4287], ["Cl", "4e", 0.4921, 0.6587, 0.3281]], "relaxed_in": "r²SCAN+rVV10", "starting_structure": "a measured one from the Crystallography Open Database"}, "ground_state": {"method": "r²SCAN+rVV10", "program": "our DFT code", "energy_above_hull_meV_per_atom": 0, "magnetic_order": "none"}, "notes_on_the_results": {"notes": ["The highest energy at which K 3p holds most of the states is −11.39 eV, and the next band begins 5.55 eV above that."]}, "run_times": {"this_property": ["Our DFT code, r²SCAN+rVV10 single point with density of states (24 atoms, 36 k-points, 315-point k-mesh for the density of states): 77 s on 16 vCPUs (AMD EPYC)."]}}